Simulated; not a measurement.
{"formula": "RbK3Na2As2", "space_group": "P3m1", "property": "band gap", "method": {"name": "HSE06, without phonons or spin–orbit coupling, but for the values that name the coupling", "program": "dft", "known_error": "In our tests on 27 semiconductors to which it gave under 1 eV, HSE06 missed the measured gap by 0.2 eV on average."}, "notes": ["In our tests on 16 gaps under 4 eV, HSE06 with the coupling was 0.2 eV narrower than measured on average, and it can be 1 eV narrower in an ionic crystal."], "values": {"band_gap_eV": 0.76, "gap_type": "direct", "valence_top_at": "Γ", "conduction_bottom_at": "Γ", "least_direct_gap_eV": 0.76, "band_gap_with_spin_orbit_eV": 0.68}, "structure": {"cell": {"a": 5.318, "c": 10.624}, "sites": [["Rb", "1a", 0, 0, 0], ["K", "1a", 0, 0, 0.3307], ["K", "1b", "1/3", "2/3", 0.498], ["K", "1b", "1/3", "2/3", 0.8243], ["Na", "1c", "2/3", "1/3", 0.1746], ["Na", "1c", "2/3", "1/3", 0.6577], ["As", "1a", 0, 0, 0.66], ["As", "1b", "1/3", "2/3", 0.1708]], "relaxed_in": "r²SCAN+rVV10", "starting_structure": "a calculated one from the Open Quantum Materials Database"}, "ground_state": {"method": "r²SCAN+rVV10", "program": "dft", "energy_above_hull_meV_per_atom": 3, "band_gap_eV": 0.58, "magnetic_order": "none"}, "notes_on_the_results": {"notes": ["The gap with spin–orbit coupling is HSE06's, less the 0.08 eV that the coupling takes from the gap in r²SCAN on this structure."]}, "run_times": {"this_property": ["HSE06 single point with band energies (8 atoms, 75 k-points, bands at 6 k-points): 40 s on 16 vCPUs (Intel Xeon).", "r²SCAN single point, 2 runs (8 atoms): 10 s (196 k-points) and 12 s (75 k-points) on 4 vCPUs (Intel Xeon).", "r²SCAN single point with band energies, 2 runs (8 atoms, 108 k-points): 10 s (bands at 4 k-points) and 23 s (bands at 81 k-points) on 4 vCPUs.", "r²SCAN+SOC single point with band energies (8 atoms, 75 k-points, with a search for the band edges over many further k-points): 20 s on 16 vCPUs (AMD EPYC).", "Together these used 20 vCPU-minutes.", "Of these, the runs added for a study of the band edges with spin–orbit coupling (methods run: r²SCAN, r²SCAN+SOC) used 9.0 vCPU-minutes.", "A calculation may also rest on runs that weren't added for it."]}}